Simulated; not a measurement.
{"formula": "La2ZnO4", "space_group": "C2/m", "property": "Seebeck coefficient against doping and temperature", "of": {"carriers": "electrons"}, "method": {"name": "Boltzmann equation at a constant relaxation time, on r²SCAN's bands with spin–orbit coupling", "program": "The DFT code and BoltzTraP2 26.3.1", "known_error": "In our only tests with gaps over 1 eV in r²SCAN, on three oxides and TiCoSb, whose gaps reach 2.2 eV, it fell short of all 14 measured coefficients, typically by a third. Our checks add no k-points between the lines that a note describes, so a value can occasionally be off by several times what they show, above all where many bands cross near an edge, as in a supercell."}, "notes": ["Each mass is that of one parabolic band with as many electrons and the same conductivity or Seebeck coefficient.", "The values without an axis are for grains of all orientations side by side. In so low a symmetry the axes are the conductivity's principal ones, which are found anew at each doping and temperature.", "While one sign of carrier conducts, the coefficient depends on how the relaxation time changes with energy, and not on its length. The second set of values has scattering in proportion to the density of states, which in doped crystals missed measurements by more, nearly always falling short, and sometimes had the wrong sign.", "The highest power factor is sought among the dopings of 10¹⁷ to 10²¹ per cm³ that give the coefficient the carriers' own sign, and leave the Fermi level within 0.5 eV of the gap.", "Doping only moves the Fermi level in the static crystal's bands, which is crude at 10²¹ per cm³. Phonon drag and polarons are left out, and whether the crystal can be so doped or so heated isn't calculated.", "The remaining notes are on the crystal's structure and ground state.", "The gap in r²SCAN is typically 20 to 30% too narrow, by our tests."], "caution": "Some of these results are doubtful; see the notes after them.", "values": {"net_doping_per_cm3": [1e+18, 1e+19, 1e+20, 1e+21], "seebeck_coefficient_microvolt_per_K": {"300 K": [-422, -230, -78, null], "600 K": [-513, -317, -139, -27], "900 K": [-566, -369, -182, -39]}, "seebeck_coefficient_with_scattering_by_density_of_states_microvolt_per_K": {"300 K": [-376, -187, -49, null], "600 K": [-463, -268, -96, 7], "900 K": [-512, -316, -131, 4]}, "seebeck_coefficient_by_axis_microvolt_per_K": {"best conducting": {"300 K": [-422, -230, -79, null], "600 K": [-514, -318, -140, -40], "900 K": [-569, -372, -186, -57]}, "second": {"300 K": [-422, -230, -78, null], "600 K": [-512, -316, -137, -31], "900 K": [-562, -365, -177, -41]}, "third": {"300 K": [-423, -230, -79, null], "600 K": [-514, -317, -139, -1], "900 K": [-566, -369, -181, -7]}}, "conductivity_over_relaxation_time_1e18_per_ohm_m_s": {"300 K": [0.048, 0.47, 4.5, null], "600 K": [0.045, 0.45, 4.3, 28], "900 K": [0.043, 0.42, 4.1, 27]}, "conductivity_over_relaxation_time_by_axis_1e18_per_ohm_m_s": {"best conducting": {"300 K": [0.052, 0.52, 4.9, null], "600 K": [0.05, 0.49, 4.7, 35], "900 K": [0.047, 0.47, 4.5, 34]}, "second": {"300 K": [0.048, 0.48, 4.5, null], "600 K": [0.046, 0.46, 4.3, 28], "900 K": [0.043, 0.42, 4.0, 26]}, "third": {"300 K": [0.042, 0.42, 4.0, null], "600 K": [0.04, 0.4, 3.9, 22], "900 K": [0.038, 0.38, 3.6, 20]}}, "fermi_level_above_the_conduction_band_bottom_eV": {"300 K": [-0.06, 0.01, 0.13, null], "600 K": [-0.18, -0.06, 0.11, 0.5], "900 K": [-0.32, -0.14, 0.08, 0.49]}, "conductivity_mass_in_electron_masses": {"300 K": [0.59, 0.6, 0.63, null], "600 K": [0.62, 0.62, 0.65, 1.0], "900 K": [0.66, 0.66, 0.69, 1.1]}, "seebeck_mass_in_electron_masses": {"300 K": [0.58, 0.58, 0.59, null], "600 K": [0.58, 0.58, 0.59, 0.45], "900 K": [0.58, 0.58, 0.59, 0.44]}, "highest_power_factor_over_relaxation_time_1e10_W_per_m_K2_s": {"300 K": 3.1, "600 K": 8.3, "900 K": 14}, "doping_at_that_power_factor_per_cm3": {"300 K": 4e+19, "600 K": 1e+20, "900 K": 2e+20}, "seebeck_coefficient_at_that_power_factor_microvolt_per_K": {"300 K": -134, "600 K": -139, "900 K": -151}, "gap_of_these_bands_eV": 3.57}, "structure": {"cell": {"a": 13.957, "b": 3.816, "c": 10.078, "beta": 118.47}, "sites": [["La", "4i", 0.1161, 0, 0.4512], ["La", "4i", 0.3482, 0, 0.1868], ["Zn", "4i", 0.341, 0, 0.7846], ["O", "4i", 0.0756, 0, 0.6561], ["O", "4i", 0.2588, 0, 0.3637], ["O", "4i", 0.2907, 0, 0.9221], ["O", "4i", 0.4447, 0, 0.7211]], "relaxed_in": "r²SCAN", "starting_structure": "a guess, made by putting other elements into another crystal's structure, and relaxing or resizing it with learned potentials"}, "ground_state": {"method": "r²SCAN", "program": "dft", "energy_above_hull_meV_per_atom": 47, "magnetic_order": "none"}, "notes_on_the_results": {"notes": ["The bands have a gap of 3.57 eV, against a gap of 3.57 eV without spin–orbit coupling. r²SCAN puts empty f bands too low and filled ones too high, so these results would be unreliable if the narrow f bands of La lay near a band edge, which this calculation doesn't tell.", "Within 0.3 eV of their bottom, the conduction bands have minima at Γ (one valley).", "The sums count the calculated bands' states within 1.2 eV of the band edges, with BoltzTraP2's limit on the Fermi function's argument (fd._FD_XMAX) set to 60. For the second set, our script finds the mean squared velocity at each energy in bins of 0.005 meV, on up to eight randomly shifted k-meshes.", "BoltzTraP2 interpolated the bands from 1,880 k-points that symmetry leaves distinct, and misses further points near the edges by about 1 meV. The crystal's lattice planes lie up to 8.9 Å apart, so each k-point near a band edge was put on a line of 16 across the zone, at right angles to those planes. As a check, the sums were repeated with lines of half as many, and with a Fourier series that is smoother from one line to the next, each time with other random shifts. That changes the given tables of Seebeck coefficients and conductivities by 1% or less, with a coefficient's size taken as at least 86 μV/K and at most 500.", "A null Seebeck coefficient at one doping is where the Fermi level would lie over 0.5 eV beyond the gap, which wasn't calculated.", "The remaining notes are on the crystal's structure and ground state.", "Another structure of this formula, one from the Materials Project in space group Pnma, lies 10 meV per atom below the crystal."]}, "run_times": {"this_property": ["r²SCAN+SOC single point with band energies, 3 runs (14 atoms, 48 k-points): from 16 s (bands at 58 k-points) to 48 s (bands at 133 k-points) on 16 vCPUs, summing to 83 s.", "r²SCAN+SOC single point with band energies, 7 runs (14 atoms, 48 k-points, bands at 246 k-points): 85 s to 4.7 min each on 16 vCPUs (Intel Xeon), summing to 20 min.", "BoltzTraP2, band interpolation and Boltzmann transport, 3 runs (14 atoms, 15 bands): from 22 s to 29 s (both of those: 1,880 irreducible k-points) on 4 vCPUs (AMD EPYC), summing to 75 s.", "BoltzTraP2, band interpolation and search for valleys (14 atoms, 15 bands, 164 irreducible k-points): 5 s on 4 vCPUs (AMD EPYC).", "Together these used 5.7 vCPU-hours."]}}